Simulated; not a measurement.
{"formula": "Zn3BeO4", "space_group": "Pmn2_1", "property": "point defect", "of": {"defect": "Zn on Be's site"}, "method": {"name": "r²SCAN supercell at one k-point, searched from several starting structures in PBEsol, relaxed in VASP, given its energies by single points in our DFT code, corrected for its size, and set against HSE06's band edges", "program": "VASP 6.6.1 for the supercells' structures, with our DFT code for their energies, our DFT code for the band edges and the permittivity, and pydefect 0.10.1 for the correction", "known_error": "This sort of defect wasn't checked systematically, but donors' levels deeper than 0.1 eV were 0.4 eV from measured ones on average, and anion vacancies' 0.6 eV; formation energies were 0.5 eV off for Schottky and Frenkel pairs, nearly all in halides, and a like calculation of neutral oxygen vacancies was 0.8 eV off. All those tests but the oxygen vacancies' had VASP's energies for the supercells, and not our DFT code's. The cells weren't relaxed again in our DFT code, which would usually change the energies only slightly."}, "notes": ["Charges from +2 to −2 were calculated, in a supercell of 64 atoms whose images lie 9.6 Å apart. There, at one mean-value k-point, away from Γ, VASP relaxed 16 defect structures with PBEsol, and then, with r²SCAN, the best at each charge that the defect held. A relaxation stops, often at its first step in the second functional, once it is predicted to gain under 4 meV more in the first or 8 meV in the second, and that gain is counted. One that runs out of steps may have up to 50 meV left. The size correction (after Kumagai and Oba) uses a static permittivity of 8.3 to 9.0 by axis.", "The remaining notes are on the crystal's structure and ground state.", "The gap of an oxide of Zn, Cd, In or tetravalent Sn in r²SCAN is often half the real one."], "caution": "Some of these results are doubtful; see the notes after them.", "values": {"host_band_gap_eV": 3.48, "stable_charges": [0], "transition_levels": [], "formation_energy_with_fermi_level_at_valence_band_top_eV": {"+1": 0.42, "0": 0.27}, "formation_energy_with_fermi_level_in_mid_gap_eV": 0.27, "growth_for_these_energies": {"favours_the_defect": "most", "chemical_potentials_from_elements_at_0_K_eV": {"Zn": 0.0, "Be": -2.68}, "in_equilibrium_with": ["the phases into which the crystal would decompose, in its place", "solid BeO from the Materials Project", "solid ZnO from the Materials Project"]}}, "structure": {"cell": {"a": 6.163, "b": 5.35, "c": 5.011}, "sites": [["Zn", "2a", 0, 0.1536, 0], ["Zn", "4b", 0.2476, 0.3283, 0.4979], ["Be", "2a", 0, 0.8273, 0.4966], ["O", "2a", 0, 0.1199, 0.6066], ["O", "2a", 0, 0.8229, 0.1689], ["O", "4b", 0.2231, 0.6817, 0.6047]], "relaxed_in": "r²SCAN", "starting_structure": "a calculated one from the Alexandria database"}, "ground_state": {"method": "r²SCAN", "program": "our DFT code", "energy_above_hull_meV_per_atom": 23, "magnetic_order": "none"}, "notes_on_the_results": {"notes": ["Aligned by the mean electrostatic potential, HSE06's valence-band top lies 0.93 eV below r²SCAN's, and its conduction-band bottom 0.34 eV above r²SCAN's, whose gap is 2.22 eV with the supercell's settings. Unless it is said below, a deep level stays put while those edges move, so its depth changes by that edge's shift.", "The formation energies and levels are from single points in our DFT code with r²SCAN, at the same k-point, on the structures that VASP relaxed: the perfect cell's and the defect's at charges of +2, +1 and 0. The elements' energies are our DFT code's too, as the chemical potentials are. The structures, the spins and the orbitals that decide which states count are VASP's. So are r²SCAN's own gap and band edges above.", "The defect is neutral at every Fermi level, with no level in the gap. No positive state was found to be stable in the gap (though the crossing (+1/0) lies only 0.15 eV inside the valence band).", "At a charge of 0, it has 4 O at 1.93 Å, where Be had 4 O at 1.64 to 1.67 Å.", "These energies put the crystal 23 meV per atom above its competing phases of other formulas, which is within the functional's error, so it is taken as level with them, which narrows the chemical potentials' range or fixes them.", "With the Fermi level at the valence-band top, the formation energy is 2.00 eV at a charge of +2. By these runs that charge is never stable, and in a larger cell the defect may not keep it.", "O₂ is taken as no richer than at 1000 K and 1 bar, and all else is at 0 K. The supercell's shape and volume were held, and the strain around this Zn reaches its images, so the formation energies may be too high or too low.", "At a charge of +1, where it isn't stable, the last carriers may be the band's own, which only so small a cell holds near the defect. An electron that might trap itself beside it wasn't sought. Only the nearest neighbours are listed, so longer bonds may be left out. HSE06 often makes so wide a gap too narrow, by a few tenths of an eV or, in the widest, by over 2 eV, so levels may lie further from one edge or both than is given, and one just inside the true gap may be missed. The edges' error also passes into the formation energies of charged states, and of those with a shallow or localised carrier.", "The remaining notes are on the crystal's structure and ground state.", "Learned potentials relaxed some other structures of this formula and put them higher, and DFT didn't calculate them, so one may still be lower."]}, "run_times": {"this_property": ["Our DFT code, r²SCAN single point (16 atoms, 72 k-points): 12 s on 4 vCPUs (AMD EPYC).", "Our DFT code, HSE06 single point (16 atoms, 64 k-points): 37 s on 16 vCPUs (AMD EPYC).", "Our DFT code, r²SCAN single point with band energies (16 atoms, 108 k-points, bands at 4 k-points): 17 s on 4 vCPUs (AMD EPYC).", "Our DFT code, r²SCAN DFPT Γ-point phonons, permittivity and Born charges with their ground state (16 atoms, 96 k-points, further k-points of its own for the field's response): 62 s on 16 vCPUs (AMD EPYC).", "pydefect, finite-size charge corrections, 17 runs: 2 to 3 s each on 4 vCPUs (AMD EPYC), summing to 47 s.", "Our DFT code, r²SCAN single point, 4 runs (64 atoms, 1 k-point): from 16 s (charged cell) to 39 s on 4 vCPUs (Intel Xeon), summing to 1.7 min.", "Its runs, timed or not, include those on the perfect crystal, and any on an element, but not those behind its hull of competing phases."]}}